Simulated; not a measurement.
{"formula": "Sm3Tb(PO4)4", "space_group": "Cm", "property": "effective masses", "method": {"name": "r²SCAN without spin–orbit coupling or phonons, as the bare bands' conductivity masses, averaged over each edge's carriers at 300 K", "program": "Our DFT code and BoltzTraP2 26.3.1"}, "notes": ["A carrier's mass is the harmonic mean over directions.", "The distance to the next band is the least at one k-point, among the states within 0.1 eV of the edge.", "Real 4f levels, which are left out, can lie within the gap, and then take the place of a band edge.", "The calculated cell is nearly 2 copies of a smaller one. That folds the bands, so the next band can be the same one, brought from another wavevector.", "The remaining notes are on the crystal's structure and ground state.", "Sm and Tb are calculated as trivalent, with their 4f electrons held in the core, so those moments and levels are left out. Their PAW files are pslibrary's, regenerated with an added f projector that was set by agreement with VASP.", "The gap in r²SCAN is usually too narrow, unless a real 4f level lies inside it."], "caution": "Some of these results are doubtful; see the notes after them.", "structure": {"cell": {"a": 9.298, "b": 7.007, "c": 9.298, "beta": 97.8}, "sites": [["Sm", "2a", 0, 0, 0], ["Sm", "2a", 0.1247, 0, 0.6244], ["Sm", "2a", 0.4995, 0, 0.4986], ["Tb", "2a", 0.6248, 0, 0.1241], ["P", "2a", 0.2507, 0, 0.2476], ["P", "2a", 0.3766, 0, 0.8757], ["P", "2a", 0.7489, 0, 0.7509], ["P", "2a", 0.8729, 0, 0.3728], ["O", "2a", 0.2122, 0, 0.8839], ["O", "2a", 0.2418, 0, 0.4122], ["O", "2a", 0.3845, 0, 0.7111], ["O", "2a", 0.4153, 0, 0.2385], ["O", "2a", 0.7081, 0, 0.3798], ["O", "2a", 0.7398, 0, 0.9153], ["O", "2a", 0.8803, 0, 0.2082], ["O", "2a", 0.9133, 0, 0.742], ["O", "4b", 0.1715, 0.3271, 0.6723], ["O", "4b", 0.1725, 0.174, 0.1707], ["O", "4b", 0.451, 0.3274, 0.4511], ["O", "4b", 0.4555, 0.1719, 0.9544]], "relaxed_in": "r²SCAN", "starting_structure": "a guess, made by putting other elements into another crystal's structure, and relaxing or resizing it with learned potentials"}, "values": {"electron_mass_mₑ": 2.1, "electron_masses_by_direction_mₑ": {"along b": 1.9, "at 7° from [10−1]": 2.2, "at 7° from [101]": 2.4}, "electron_density_of_states_mass_mₑ": 4.8, "effective_density_of_conduction_states_at_300_K_per_cm3": 2.6e+20, "distance_to_the_next_conduction_band_eV": 0.11, "hole_mass_mₑ": 3.5, "hole_masses_by_direction_mₑ": {"along b": 2.6, "along [10−1]": 2.8, "along [101]": 8.5}, "hole_density_of_states_mass_mₑ": 4.6, "effective_density_of_valence_states_at_300_K_per_cm3": 2.5e+20, "distance_to_the_next_valence_band_eV": 0.02}, "ground_state": {"method": "r²SCAN", "program": "our DFT code", "energy_above_hull_meV_per_atom": 1, "magnetic_order_without_4f_moments": "none"}, "notes_on_the_results": {"notes": ["The remaining notes are on the crystal's structure and ground state.", "Sm's empty 4f level may really lie below the conduction band, and narrow the gap. Tb's filled 4f level can really lie above the anions' bands, and narrow the gap greatly."], "on_the_method": {"known_error": "We have no test on bands as narrow as its holes', whose masses depend strongly on the functional, and whose real carriers often hop as small polarons."}}, "run_times": {"this_property": ["Our DFT code, r²SCAN single point with band energies, 6 runs (24 atoms, 32 k-points): from 17 s (bands at 274 k-points) to 1.7 min (bands at 320 k-points) on 16 vCPUs, summing to 4.2 min.", "Our DFT code, r²SCAN single point with band energies (24 atoms, 32 k-points, bands at 1 k-point): 34 s on 4 vCPUs (Intel Xeon).", "BoltzTraP2, band interpolation and Boltzmann transport (24 atoms, 10 bands, 633 irreducible k-points): 24 s on 4 vCPUs (Intel Xeon).", "Together these used 71 vCPU-minutes."]}}